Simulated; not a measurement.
{"formula": "Cr5B2P", "space_group": "I4/mcm", "property": "surface energy and work function", "of": {"face": "(1 1 0)", "terminations": ["Cr2P2, with 2 Cr at 0.62 Å beneath it as cut", "2 Cr, with B at 0.43 Å beneath it as cut"]}, "method": {"name": "r²SCAN on a slab", "program": "dft"}, "notes": ["The cut breaks 44.2 Cr–Cr (2.51 to 2.93 Å), 19.7 Cr–B (2.20 to 2.24 Å) and 19.7 Cr–P (2.37 Å) bonds per nm², for the two new faces together.", "The slab's two sides differ, so its energy and stress are their means, and any pair of numbers is in the order of the terminations.", "The slab is bare and stoichiometric. A learned potential (PET-OMat) chose its cut and starting positions, from which r²SCAN relaxed it, with its middle held.", "The remaining notes are on the crystal's structure and ground state.", "r²SCAN puts the magnetic metals Cr, Fe and Co too low in energy beside many of their compounds, so one that has been made can seem unstable, most of all where that element is among its competing phases.", "r²SCAN can give a metal moments that are too large, or that the real one lacks, and can choose the wrong order."], "caution": "Some of these results are doubtful; see the notes after them.", "structure": {"cell": {"a": 5.594, "c": 10.284}, "sites": [["Cr", "4c", 0, 0, 0], ["Cr", "16l", 0.171, 0.671, 0.138], ["B", "8h", 0.3835, 0.8835, 0], ["P", "4a", 0, 0, 0.25]], "relaxed_in": "r²SCAN", "starting_structure": "a calculated one from the Materials Project", "slab": {"atoms": 48, "thickness_A": 11.9, "surface_cell": {"a": 6.49, "b": 6.49, "gamma": 104.9}}}, "values": {"mean_surface_energy_J_per_m2": null, "work_function_eV": null}, "ground_state": {"method": "r²SCAN", "program": "dft", "energy_above_hull_meV_per_atom": 11, "magnetic_order": "ferrimagnetic", "kind_of_order_is_decided_in_this_method": false}, "notes_on_the_results": {"notes": ["The slab, or the cell that it's set against, may not have kept the crystal's state of spins and orbitals. So its figures are unreliable, and none is given as a value.", "The remaining notes are on the crystal's structure and ground state.", "The magnetic order is undecided, since the lowest states are too close to rank with confidence."], "on_the_method": {"known_error": "None applies, since it gives no value."}}, "run_times": {"this_property": ["The learned potential PET-OMat, first guess at the structure, which DFT may not use (16 atoms): 11 s on 4 vCPUs (AMD EPYC).", "The learned potential PET-OMat, screening and relaxations of candidate slabs, 3 runs (at most 96 atoms): from 61 s (1 face) to 3.0 min (13 faces) on 16 vCPUs, summing to 5.3 min.", "r²SCAN relaxation in a fixed cell, 6 runs (spin-polarised, cell with vacuum): from 57 s (32 atoms, 49 k-points, 6 steps) to 29 min (96 atoms, 28 k-points, 16 steps) on 16 vCPUs (AMD EPYC), summing to 58 min.", "r²SCAN single point, 11 runs (spin-polarised): from 50 s (32 atoms, 100 k-points, cell with vacuum) to 10 min (96 atoms, 50 k-points, cell with vacuum) on 16 vCPUs (AMD EPYC), summing to 31 min.", "Together these used 25 vCPU-hours.", "These runs were for 6 cuts of its faces together."]}}